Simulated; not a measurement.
{"material": "R-3m YOF(0001) on Fm-3m Pt(100)", "what": "A dielectric film's permittivity, and the inverse capacitance of its ideal interface, calculated in r²SCAN+rVV10", "check_against_measurements": "The interface capacitance from this method failed its check against measurements, so it is only an ideal, abrupt interface's and shouldn't be taken for a real device's. On six measured capacitors it did worse than guessing, being about 60 m²/F too low for two of amorphous Al₂O₃, for which sapphire stood in, and from 7 too low to 9 too high for the others. The permittivities were far better than guessing, but also missed the bars that were set beforehand: the static one through a few crystals with soft modes, and the electronic one narrowly.", "cell": {"method": "Both lattices are from r²SCAN+rVV10 in VASP, and the electrode is strained to fit the film. This is the pair's smallest fit, whose faces needn't be those that would grow. The learned potential PET-MAD, with D3's dispersion, relaxed 32 placings and chose the endings and how the two lie. r²SCAN+rVV10 in our DFT code then relaxed the stack to 0.01 eV/Å, within any symmetry that it nearly had, and with the electrode's last 3 Å held where that potential left it. The DFT runs have no spin. It wasn't searched for unstable modes, and nothing tests whether the two would react.", "film": {"bulk_lattice_lengths_A": [3.786, 3.786, 18.832], "atoms": 72, "thickness_between_outer_atoms_A": 23.8, "plane_at_the_interface_before_relaxing": "3 F"}, "electrode": {"bulk_lattice_lengths_A": [3.935, 3.935, 3.935], "atoms": 25, "thickness_between_outer_atoms_A": 8.1, "plane_at_the_interface_before_relaxing": "5 Pt", "strain_in_the_plane": "−0.0% and −3.8%"}, "shortest_distance_across": "2.37 Å, from the electrode's Pt to the film's F"}, "definitions": "The permittivity is along the film's normal. For a film of thickness t, 1/C per area is t/(ε ε₀) plus this one interface's inverse capacitance, and a capacitor's other interface adds its own. t counts from where the film would begin if all its atoms had the density of its middle, and each Å by which that plane is moved into the film adds 11.29/ε m²/F. A negative value only means that the film acts thinner than t. The added oxide thickness is the same quantity in Å of SiO₂. The electrode's imperfect screening is included. A small part of that, the Fermi level's rise within its bands, was worked out from its levels outside the program. Here t counts from 1.68 Å above the electrode's highest atom. Our DFT code's own output counts t from the input's dielectric_boundary, midway between the two sides, and lacks that small part, so it prints another value.", "with_relaxed_ions": {"method": "r²SCAN+rVV10, on 7×3 k-points with 0.15 eV of Gaussian smearing. A charged sheet over the film draws in 3×10¹² electrons per cm², and the values come from a straight line through the potential's change in the film. The ions relax in its field, at 0 K, with the film free along its normal and in shear but clamped in its plane. Constant forces cancel those that the first relaxation left.", "program": "Our DFT code (PAW, 500 eV)", "known_error": "The permittivity was a median of 4% from measurements at room temperature, on 39 crystals, but four of the five measured above 30 came out 18 to 110% too high. The inverse capacitance failed its check, and in trials on about 40 stacks a thicker film, a tighter relaxation or an electrode's finer k-mesh moved it by up to 0.8 m²/F, but for one that then fell into another structure.", "warnings": ["Some of these results are doubtful; see the notes after them."], "errors_from_the_lines_bend_and_any_leak_alone": {"permittivity": 0.8, "inverse_capacitance_m2_per_F": 1.0}, "static_permittivity": 11.3, "inverse_interface_capacitance_m2_per_F": 0.8, "added_oxide_thickness_A": 0.3, "notes_on_the_results": {"warnings": ["The gate stack's results may be inaccurate because the permittivity varies by 7.3% near the middle of the film. Use a thicker film of one material."]}}, "with_frozen_ions": {"method": "r²SCAN+rVV10, on 7×3 k-points with 0.15 eV of Gaussian smearing. A charged sheet over the film draws in 3×10¹² electrons per cm², and the values come from a straight line through the potential's change in the film. The ions are frozen.", "program": "Our DFT code (PAW, 500 eV)", "known_error": "The permittivity was 5% too high on average, against 36 measured crystals. This inverse capacitance wasn't compared with measurements. A k-mesh twice as fine moved it by up to 0.3 m²/F on ten electrodes. VASP repeated it within 0.5 on five of the six stacks that had a value in both codes.", "warnings": ["Some of these results are doubtful; see the notes after them."], "why_null": "The inverse capacitance's own estimated error is 1.7 m²/F.", "errors_from_the_lines_bend_and_any_leak_alone": {"permittivity": 0.1, "inverse_capacitance_m2_per_F": 2.0}, "electronic_permittivity": 3.11, "inverse_interface_capacitance_m2_per_F": null, "added_oxide_thickness_A": null, "notes_on_the_results": {"warnings": ["The gate stack's results may be inaccurate because the permittivity varies by 3.5% near the middle of the film. Use a thicker film of one material."]}}, "bulk_crystal": {"method": "The dielectric response of the film's bulk crystal in r²SCAN+rVV10, along the film's normal, at 0 K and in a fixed cell", "program": "our DFT code", "known_error": "Against measurements, the electronic value was 5% too high on average (41 crystals). The static one was a median of 5% off (43), but up to 60% too high where a mode is soft, and over three times too high in rutile.", "pressure_at_this_lattice_GPa": 0.0, "static_permittivity": 11.3, "electronic_permittivity": 3.11}, "structure": {"about": "As relaxed above. The first 72 atoms are the film's.", "cell_in_the_plane_A": [[3.786, 0.0], [-1.893, 9.836]], "symbols": "F Y O O Y F F Y O O Y F F Y O O Y F F Y O O Y F F Y O O Y F F Y O O Y F F Y O O Y F F Y O O Y F F Y O O Y F F Y O O Y F F Y O O Y F F Y O O Y F Pt Pt Pt Pt Pt Pt Pt Pt Pt Pt Pt Pt Pt Pt Pt Pt Pt Pt Pt Pt Pt Pt Pt Pt Pt", "positions_A": "-0.37 2.26 40.16; 1.53 3.36 39.10; 1.53 1.17 38.53; 1.53 3.36 36.85; 1.53 1.17 36.29; -0.37 2.26 35.24; 1.53 1.17 33.88; -0.37 2.26 32.83; -0.37 0.08 32.28; -0.37 2.26 30.56; 1.53 3.36 30.01; 1.53 1.17 28.96; 1.53 3.36 27.60; 1.53 1.17 26.55; -0.37 2.26 26.00; 1.53 1.17 24.28; -0.37 2.26 23.73; -0.37 0.08 22.68; -0.37 2.27 21.32; 1.53 3.36 20.27; 1.53 1.17 19.72; 1.53 3.35 18.03; 1.53 1.18 17.48; -0.37 2.24 16.48; 1.53 5.54 40.16; -0.37 6.64 39.10; -0.37 4.45 38.53; -0.37 6.64 36.85; -0.37 4.45 36.29; 1.53 5.54 35.24; -0.37 4.45 33.88; 1.53 5.54 32.83; 1.53 3.36 32.28; 1.53 5.54 30.56; -0.37 6.64 30.01; -0.37 4.45 28.96; -0.37 6.64 27.60; -0.37 4.45 26.56; 1.53 5.54 26.00; -0.37 4.45 24.28; 1.53 5.54 23.73; 1.53 3.35 22.69; 1.53 5.54 21.33; -0.37 6.64 20.28; -0.37 4.46 19.71; -0.37 6.66 18.03; -0.37 4.46 17.45; 1.53 5.54 16.51; -0.37 8.82 40.16; -2.26 9.91 39.10; 1.53 7.73 38.53; -0.37 0.08 36.85; 1.53 7.73 36.29; -0.37 8.82 35.24; 1.53 7.73 33.88; -0.37 8.82 32.83; -0.37 6.64 32.28; -0.37 8.82 30.56; -2.26 9.91 30.00; 1.53 7.73 28.96; 1.53 9.91 27.60; 1.53 7.73 26.56; -0.37 8.82 26.00; 1.53 7.73 24.28; -0.37 8.82 23.73; -0.37 6.64 22.69; -0.37 8.82 21.32; 1.53 9.91 20.28; 1.53 7.72 19.73; 1.52 9.90 18.03; 1.53 7.71 17.47; -0.37 8.84 16.40; -0.47 9.09 6.00; 1.42 9.09 7.97; -0.47 9.10 9.97; 1.42 9.10 12.02; -0.49 9.09 14.05; 1.42 3.19 6.00; -0.48 3.19 7.97; 1.42 3.18 9.97; -0.48 3.18 11.95; 1.42 3.21 13.92; 3.31 1.22 6.00; 1.42 1.22 7.97; 3.31 1.21 9.99; 1.42 1.20 12.00; 3.30 1.24 13.97; 1.42 7.12 6.00; -0.48 7.12 7.97; 1.42 7.14 9.98; -0.48 7.15 11.97; 1.42 7.11 13.92; -0.47 5.16 6.00; 1.42 5.16 7.97; -0.48 5.16 9.96; 1.41 5.16 11.94; -0.47 5.15 13.92"}, "run_times": ["structure search with the learned potential PET-MAD and D3 (97 atoms): 138 s on 16 vCPUs (Intel Xeon).", "r²SCAN+rVV10 relaxation of the stack in our DFT code (97 atoms): 535 s on 16 vCPUs (AMD EPYC).", "r²SCAN+rVV10 gating of the stack with frozen ions in our DFT code (97 atoms): 571 s on 16 vCPUs (AMD EPYC).", "r²SCAN+rVV10 gating of the stack with relaxed ions in our DFT code (97 atoms): 2,409 s on 32 vCPUs (AMD EPYC).", "r²SCAN+rVV10 dielectric response of the bulk crystal in our DFT code (6 atoms): 47 s on 16 vCPUs (AMD EPYC)."]}